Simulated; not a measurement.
{"material": "amorphous SiO₂/largely crystalline HfO₂ with an oxide layer of 75% Pb and 25% Ce", "family": "dipole layers between amorphous silica and largely crystalline hafnia", "design": {"dopant": "Pb", "codopant": "Ce", "share": 25}, "added_cations_1e14_per_cm2": {"Ce": 1.81, "Pb": 5.44}, "method": "Learned potentials made this structure. NEP89 quenched the two films, and PET-MAD relaxed them, and then, with every mass set to 25 u, melted the middle of the stack at 5000 K, held it at 3200 K for 4.5 ps, cooled it to 1400 K in 9 ps and then to 100 K, and relaxed it. r²SCAN at 500 eV (PAW, Γ point, dipole correction) then relaxed it for up to 12 steps, towards 0.12 eV/Å. Atoms tagged 0 stayed where the potentials put them, and those tagged 2 moved as one body. The undoped stacks' and crystalline oxides' values were calculated beforehand in the DFT code, with the same PAW files. A threshold shift is the vacuum step of a blank, which is the same stack with a layer of HfO₂, less this stack's.", "check_against_measurements": "This method missed its check: for six elements, differences between mean shifts were 0.32 V off, where 0.25 was allowed and predicting no change gives 0.44. That supports a large change's direction, and not its size. The other quantities are unchecked. No measured shift was compared for Ce. No measured shift was compared for Pb.", "limits": "There is no silicon channel, gate metal or fixed charge, and the layer was put at the interface by hand. The potentials have no explicit long-range electrostatics. PET-MAD's energies favour large dipoles more than r²SCAN's do, so it probably exaggerates differences between layers. The slab's free faces can set its gap. The melt's height is fixed by an assumed volume for each oxide, which the added thickness mostly repeats.", "note": "This is one small glass. Its step scatters from glass to glass by 0.6 to 1.2 V, depending on the layer, so only the mean of many is a prediction. A state's shares are as the DFT code divides it among the atoms, and another division would give other shares.", "zero_of_the_shifts": "The blank only adds HfO₂ to HfO₂, which should shift nothing, yet its vacuum step lies 0.26 ± 0.05 V from that of the stack with no layer, for an unknown cause. So the zero of these shifts is unsure by about that much, and those from the blank were mostly more negative than the measured ones.", "threshold_shift_of_all_cells_V": {"mean": -0.707, "standard_error": 0.065, "cells": 122, "mean_from_the_stack_with_no_layer": -0.448}, "r2SCAN": {"vacuum_step_hafnia_less_silica_eV": -0.833, "slab_gap_eV": 1.421, "highest_filled_state_shares": {"O": 0.8, "Si": 0.02, "Hf": 0.02, "Ce": 0.01, "Pb": 0.15}, "lowest_empty_state_shares": {"O": 0.04, "Si": 0.0, "Hf": 0.0, "Ce": 0.96, "Pb": 0.0}, "threshold_shift_V": -0.992, "largest_force_left_eV_per_angstrom": 0.089, "dopants": {"Ce": {"effective_coordination_number": 5.43, "oxygen_bond_angstrom": 2.232, "share_of_its_oxygens_on_Si": 0.1, "share_of_its_oxygens_on_Hf": 0.9}, "Pb": {"effective_coordination_number": 3.37, "oxygen_bond_angstrom": 2.349, "share_of_its_oxygens_on_Si": 0.47, "share_of_its_oxygens_on_Hf": 0.65}}, "Si_O_Si_bridges": 43, "oxygens_on_one_Si": 10, "O_O_bonds": 0}, "structure_from_the_learned_potentials": {"cell_angstrom": [10.5, 10.5, 30.0], "elements": "O Si O O O O O O Si Si O O O Si O O O Si O O Si O O O Si Si O Si Si Si Si O O O O O O Si Si O Si O Si O O O O O Si Si O O O Si O O O Si O O Si O Si O O Si Si O O O O O Hf O O O Hf O O O O O O O O O Hf O Hf O O O O O O O Hf O O O O O Hf O Hf O O O Hf O Hf Hf Hf O O O Hf O Hf Hf O O O Hf Hf O Hf O Hf O O Hf O O O Hf O Hf Hf Hf O Hf O O O Ce O O Pb Pb Pb Pb Pb Pb O O O O O O O Ce", "tags": "110000110001111101010001101100011000100010010101110001001001010101101000212111222211222212122122111221111212222212121111211221222122111112122111111111111111111111", "positions_angstrom": [[2.474, 9.354, 12.062], [0.644, 1.337, 9.514], [7.84, 9.416, 5.924], [8.157, 5.403, 7.713], [1.144, 0.239, 6.17], [3.814, 4.537, 5.911], [6.688, 8.241, 10.343], [6.684, 0.722, 10.015], [5.002, 1.686, 6.446], [2.759, 5.348, 6.874], [5.724, 2.92, 5.7], [5.046, 2.859, 10.28], [4.558, 9.752, 10.408], [3.938, 10.148, 11.874], [7.15, 5.622, 11.789], [5.866, 8.382, 15.079], [7.448, 3.324, 9.222], [6.23, 6.852, 11.213], [1.737, 1.59, 8.293], [5.618, 7.444, 12.578], [8.158, 5.497, 6.085], [0.932, 2.723, 5.972], [3.029, 6.828, 6.292], [9.313, 5.09, 9.978], [9.216, 9.208, 14.035], [9.995, 9.21, 8.976], [10.385, 8.719, 10.525], [2.256, 4.134, 13.459], [6.322, 9.556, 6.49], [4.019, 7.942, 6.908], [8.679, 4.283, 8.763], [7.029, 4.755, 14.315], [5.216, 5.935, 10.286], [1.177, 5.092, 6.772], [6.14, 9.698, 8.108], [0.122, 8.522, 5.928], [1.219, 0.46, 10.773], [4.744, 5.787, 8.77], [5.435, 4.437, 6.155], [9.903, 0.354, 9.026], [7.071, 4.271, 12.749], [5.652, 0.36, 5.829], [0.051, 3.935, 6.55], [6.559, 5.92, 20.222], [9.838, 3.474, 7.945], [3.857, 1.282, 12.04], [8.956, 8.503, 7.964], [10.392, 9.679, 12.885], [0.87, 9.591, 11.582], [6.235, 2.201, 9.366], [4.578, 7.365, 8.344], [5.369, 8.294, 6.076], [9.338, 4.465, 5.596], [6.123, 8.686, 13.523], [8.583, 6.984, 5.685], [2.973, 9.179, 6.817], [0.258, 2.682, 10.31], [1.333, 9.26, 6.774], [5.412, 1.902, 7.991], [3.248, 3.767, 12.184], [9.041, 8.372, 6.342], [5.741, 3.293, 12.683], [1.845, 1.586, 6.673], [9.757, 7.764, 14.619], [5.596, 4.886, 7.717], [4.483, 2.778, 11.799], [6.052, 9.684, 9.734], [3.397, 1.702, 6.263], [7.724, 8.998, 13.275], [3.217, 5.222, 8.456], [0.969, 8.95, 8.331], [6.674, 5.241, 5.456], [6.52, 7.785, 24.118], [0.468, 5.406, 16.142], [10.476, 6.046, 24.491], [7.359, 3.218, 17.217], [6.188, 4.186, 16.022], [9.29, 2.531, 20.844], [2.418, 9.543, 24.538], [5.223, 9.534, 24.487], [2.736, 4.287, 22.714], [0.017, 4.298, 22.528], [6.778, 7.958, 18.515], [4.127, 9.532, 20.806], [2.419, 6.037, 24.532], [7.992, 0.788, 22.727], [6.518, 0.786, 24.114], [7.664, 9.539, 24.544], [0.154, 4.334, 20.327], [0.023, 0.79, 22.531], [6.664, 9.581, 20.731], [10.468, 2.55, 24.482], [2.742, 0.788, 22.723], [6.314, 5.866, 16.972], [5.273, 7.78, 22.529], [7.995, 7.792, 22.733], [2.811, 6.055, 19.299], [1.975, 2.92, 14.53], [1.755, 8.025, 19.245], [5.266, 4.284, 22.522], [2.412, 2.542, 24.533], [2.309, 2.516, 17.201], [5.654, 0.788, 20.317], [9.808, 9.532, 20.791], [3.128, 9.577, 19.008], [0.025, 7.804, 22.538], [4.076, 4.235, 18.944], [7.989, 4.294, 22.721], [3.857, 6.037, 23.005], [7.66, 2.539, 24.533], [9.107, 6.042, 23.017], [1.269, 4.291, 24.111], [2.804, 2.499, 19.168], [5.272, 0.781, 22.526], [6.947, 0.794, 18.708], [5.222, 6.03, 24.483], [5.721, 7.914, 20.427], [4.274, 7.678, 19.014], [0.073, 7.678, 20.37], [2.281, 4.46, 16.355], [5.217, 2.538, 24.48], [9.202, 4.282, 18.893], [4.348, 3.577, 15.919], [1.274, 7.792, 24.121], [1.269, 0.791, 24.116], [4.111, 2.522, 20.907], [3.858, 9.538, 23.01], [7.664, 6.035, 24.542], [9.102, 2.543, 23.008], [4.064, 5.978, 20.928], [10.474, 9.55, 24.502], [3.853, 2.538, 23.003], [1.718, 0.441, 19.351], [6.623, 2.737, 20.301], [1.57, 4.471, 18.709], [8.11, 2.453, 18.924], [3.06, 6.182, 17.165], [6.514, 4.287, 24.109], [0.064, 0.908, 20.377], [9.111, 9.543, 23.022], [2.743, 7.79, 22.726], [5.325, 4.28, 20.486], [1.305, 2.639, 20.523], [9.286, 6.122, 20.816], [4.203, 0.908, 18.872], [8.026, 6.138, 18.612], [8.391, 3.431, 12.507], [9.592, 1.117, 18.627], [10.171, 2.233, 12.59], [3.446, 1.483, 15.603], [9.658, 5.517, 14.259], [0.776, 7.618, 16.549], [8.384, 9.89, 17.531], [0.913, 4.898, 10.361], [2.684, 5.312, 14.458], [9.115, 10.282, 15.2], [9.725, 7.492, 18.468], [3.562, 9.268, 17.063], [1.311, 6.007, 20.691], [5.044, 9.831, 13.037], [0.803, 4.408, 12.7], [4.937, 7.649, 16.862]]}, "structure_after_r2SCAN": {"cell_angstrom": [10.5, 10.5, 30.0], "elements": "O Si O O O O O O Si Si O O O Si O O O Si O O Si O O O Si Si O Si Si Si Si O O O O O O Si Si O Si O Si O O O O O Si Si O O O Si O O O Si O O Si O Si O O Si Si O O O O O Hf O O O Hf O O O O O O O O O Hf O Hf O O O O O O O Hf O O O O O Hf O Hf O O O Hf O Hf Hf Hf O O O Hf O Hf Hf O O O Hf Hf O Hf O Hf O O Hf O O O Hf O Hf Hf Hf O Hf O O O Ce O O Pb Pb Pb Pb Pb Pb O O O O O O O Ce", "tags": "110000110001111101010001101100011000100010010101110001001001010101101000212111222211222212122122111221111212222212121111211221222122111112122111111111111111111111", "positions_angstrom": [[2.493, 9.389, 12.034], [0.635, 1.356, 9.499], [7.84, 9.416, 5.924], [8.157, 5.403, 7.713], [1.144, 0.239, 6.17], [3.814, 4.537, 5.911], [6.655, 8.284, 10.317], [6.68, 0.742, 10.013], [5.002, 1.686, 6.446], [2.759, 5.348, 6.874], [5.724, 2.92, 5.7], [5.053, 2.908, 10.232], [4.511, 9.825, 10.325], [3.919, 10.234, 11.797], [7.196, 5.658, 11.646], [6.109, 8.679, 14.962], [7.448, 3.324, 9.222], [6.234, 6.89, 11.176], [1.737, 1.59, 8.293], [5.723, 7.489, 12.587], [8.158, 5.497, 6.085], [0.932, 2.723, 5.972], [3.029, 6.828, 6.292], [9.318, 5.104, 9.958], [9.164, 9.493, 13.873], [9.995, 9.21, 8.976], [10.407, 8.738, 10.525], [2.258, 4.374, 13.264], [6.322, 9.556, 6.49], [4.019, 7.942, 6.908], [8.679, 4.283, 8.763], [7.143, 4.891, 14.142], [5.173, 5.977, 10.298], [1.177, 5.092, 6.772], [6.14, 9.698, 8.108], [0.122, 8.522, 5.928], [1.298, 0.478, 10.696], [4.744, 5.787, 8.77], [5.435, 4.437, 6.155], [9.903, 0.354, 9.026], [7.124, 4.312, 12.612], [5.652, 0.36, 5.829], [0.051, 3.935, 6.55], [6.551, 6.234, 19.889], [9.838, 3.474, 7.945], [3.839, 1.369, 11.993], [8.956, 8.503, 7.964], [10.436, 9.852, 12.809], [0.908, 9.65, 11.529], [6.239, 2.211, 9.354], [4.578, 7.365, 8.344], [5.369, 8.294, 6.076], [9.338, 4.465, 5.596], [6.214, 8.848, 13.373], [8.583, 6.984, 5.685], [2.973, 9.179, 6.817], [0.24, 2.685, 10.302], [1.333, 9.26, 6.774], [5.412, 1.902, 7.991], [3.271, 3.884, 12.056], [9.041, 8.372, 6.342], [5.75, 3.374, 12.632], [1.845, 1.586, 6.673], [9.6, 8.08, 14.579], [5.596, 4.886, 7.717], [4.488, 2.857, 11.744], [6.03, 9.723, 9.719], [3.397, 1.702, 6.263], [7.76, 9.234, 12.992], [3.217, 5.222, 8.456], [0.969, 8.95, 8.331], [6.674, 5.241, 5.456], [6.515, 8.115, 23.781], [0.421, 5.68, 15.798], [10.471, 6.376, 24.154], [7.305, 3.492, 16.937], [6.123, 4.428, 15.772], [9.273, 2.855, 20.507], [2.413, 9.873, 24.201], [5.218, 9.864, 24.15], [2.732, 4.617, 22.377], [0.012, 4.628, 22.191], [6.74, 8.253, 18.175], [4.121, 9.858, 20.469], [2.414, 6.367, 24.195], [7.988, 1.118, 22.39], [6.514, 1.116, 23.777], [7.66, 9.869, 24.207], [0.123, 4.665, 19.99], [0.018, 1.119, 22.194], [6.645, 9.889, 20.388], [10.464, 2.88, 24.145], [2.737, 1.118, 22.386], [6.241, 6.127, 16.688], [5.268, 8.109, 22.192], [7.99, 8.122, 22.396], [2.788, 6.383, 18.991], [1.9, 3.2, 14.353], [1.729, 8.363, 18.923], [5.261, 4.614, 22.185], [2.408, 2.872, 24.196], [2.25, 2.779, 16.948], [5.643, 1.105, 19.988], [9.79, 9.856, 20.455], [3.114, 9.898, 18.681], [0.02, 8.134, 22.201], [4.041, 4.562, 18.625], [7.984, 4.624, 22.384], [3.852, 6.366, 22.668], [7.655, 2.869, 24.196], [9.102, 6.372, 22.68], [1.264, 4.621, 23.774], [2.792, 2.793, 18.891], [5.267, 1.111, 22.19], [6.935, 1.097, 18.389], [5.217, 6.36, 24.146], [5.7, 8.225, 20.112], [4.238, 8.003, 18.704], [0.05, 8.005, 20.04], [2.224, 4.725, 16.117], [5.213, 2.867, 24.143], [9.17, 4.601, 18.554], [4.287, 3.814, 15.671], [1.27, 8.122, 23.784], [1.264, 1.121, 23.779], [4.106, 2.844, 20.575], [3.853, 9.868, 22.673], [7.66, 6.365, 24.205], [9.097, 2.873, 22.671], [4.062, 6.309, 20.593], [10.47, 9.88, 24.165], [3.848, 2.868, 22.666], [1.721, 0.764, 19.064], [6.605, 3.061, 19.97], [1.529, 4.808, 18.368], [8.106, 2.751, 18.617], [3.004, 6.5, 16.862], [6.51, 4.616, 23.773], [0.049, 1.227, 20.045], [9.106, 9.872, 22.685], [2.738, 8.12, 22.389], [5.315, 4.603, 20.154], [1.28, 2.976, 20.204], [9.267, 6.448, 20.47], [4.196, 1.224, 18.532], [7.998, 6.447, 18.268], [8.395, 3.409, 12.364], [9.589, 1.427, 18.297], [10.241, 2.347, 12.653], [3.4, 1.72, 15.4], [9.654, 5.873, 13.919], [0.795, 7.895, 16.299], [8.34, 10.176, 17.214], [0.934, 4.89, 10.203], [2.714, 5.579, 14.209], [9.012, 10.687, 14.908], [9.707, 7.789, 18.138], [3.562, 9.589, 16.739], [1.294, 6.332, 20.366], [5.062, 9.906, 12.904], [0.828, 4.638, 12.489], [4.912, 7.935, 16.583]]}, "run_times": ["melt and quench of 2 cells with the learned potential PET-MAD, 64 runs (162 atoms): 2,190 to 7,304 s each on 4 vCPUs (AMD EPYC, Intel Xeon).", "r²SCAN relaxation, 128 runs (162 atoms): 320 to 14,587 s each on 16 vCPUs (AMD EPYC, Intel Xeon).", "HSE06 single point, 3 runs (162 atoms): 591 to 923 s each on 16 vCPUs (AMD EPYC)."]}